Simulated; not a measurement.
{"formula": "Ba2Ir2GaSn3", "space_group": "Cm", "property": "relaxed structure and formation energy", "method": {"name": "r²SCAN", "program": "dft", "known_error": "On alloys and other crystals with few anions or none in our tests, it missed measured formation enthalpies by 0.05 eV per atom and volumes by 1.5% on average. Its competing phases and elements may have used any of our builds. Put on one zero, their energies agreed within 0.13 meV per atom in nine of ten, but about one magnetic run in fifty ended in another state."}, "notes": ["A learned potential took the relaxation's first steps, and DFT finished it. No distortion of lower symmetry was looked for, except any that an order of spins or orbitals brings, so the crystal may be unstable against one.", "The values with spin–orbit coupling rest on a further run, with no atom moved. All the others leave it out.", "The hull is built from a list of measured and predicted phases of these elements, in the same method. Most of those were relaxed by a learned potential and then loosely by DFT, which in a few left the potential's cell as it was.", "In our tests the cohesive energies of 22 transition metals missed by 0.4 eV per atom on average, and a compound carries its elements' errors in proportion.", "The states at the Fermi level are averaged over about 0.1 eV.", "A label such as Ba1 counts that element's sites, in the structure's order.", "The formation energy is relative to bcc Ba, fcc Ir, α-Ga and grey Sn.", "Our list of phases has no other structure of this formula, so none was compared.", "r²SCAN puts grey tin, the reference for Sn, about 0.1 eV per atom too far below white tin, the metal (against the real difference in Mehl et al., arXiv:2010.07168). So a metal's formation energy can be about 0.1 eV too high for each Sn atom, as our fit to measured intermetallics also finds, with a wide scatter. That changes its energy above the hull only where elemental Sn is a competing phase."], "structure": {"cell": {"a": 12.633, "b": 4.365, "c": 7.55, "beta": 90.28}, "sites": [["Ba", "2a", 0, 0, 0], ["Ba", "2a", 0.1082, 0, 0.5121], ["Ir", "2a", 0.2645, 0, 0.9859], ["Ir", "2a", 0.8261, 0, 0.4972], ["Ga", "2a", 0.7403, 0, 0.8047], ["Sn", "2a", 0.3805, 0, 0.2968], ["Sn", "2a", 0.3873, 0, 0.6945], ["Sn", "2a", 0.713, 0, 0.1845]], "relaxed_in": "r²SCAN", "before_relaxation": {"source": "a calculated one from the Open Quantum Materials Database", "space_group": "Cm", "cell": {"a": 12.605, "b": 4.387, "c": 7.629, "beta": 90.26}, "sites": [["Ba", "2a", 0, 0, 0], ["Ba", "2a", 0.1094, 0, 0.5141], ["Ir", "2a", 0.2671, 0, 0.991], ["Ir", "2a", 0.8282, 0, 0.5011], ["Ga", "2a", 0.735, 0, 0.8069], ["Sn", "2a", 0.3852, 0, 0.2992], ["Sn", "2a", 0.3883, 0, 0.6978], ["Sn", "2a", 0.7133, 0, 0.1901]]}}, "values": {"formation_energy_eV_per_atom": -0.597, "energy_above_hull_meV_per_atom": 46, "cohesive_energy_eV_per_atom": 4.46, "band_gap_eV": 0.0, "states_at_fermi_level_per_eV_per_atom": 0.57, "unenhanced_sommerfeld_coefficient_mJ_per_K2_per_mol_of_atoms": 1.33, "density_g_per_cm3": 8.65, "volume_Å3_per_atom": 26.02, "magnetic_order": "none", "formation_energy_with_spin_orbit_eV_per_atom": -0.588, "band_gap_with_spin_orbit_eV": 0.0, "states_at_fermi_level_with_spin_orbit_per_eV_per_atom": 0.57, "dimensions_of_bonding": 3, "is_polar": true, "nearest_neighbours_Å": {"Ir–Ga": 2.57, "Ir–Sn": 2.7, "Ba–Ir": 3.34}, "neighbours": {"Ba1": "3 Ir (1 at 3.34 and 2 at 3.69 Å), 7 Sn (4 at 3.48, 2 at 3.73 and 1 at 3.89 Å), 3 Ga (1 at 3.59 and 2 at 4.02 Å) and 2 Ba at 3.94 and 4.10 Å", "Ba2": "3 Ir (2 at 3.51 and 1 at 3.57 Å), 2 Ga at 3.52 Å, 8 Sn at 3.56 to 3.95 Å and 4 Ba (1 at 3.94, 1 at 4.10 and 2 at 4.37 Å) [1 more Ir at 4.08 Å]", "Ir1": "2 Ga at 2.59 Å, 4 Sn (1 at 2.70, 2 at 2.73 and 1 at 2.76 Å) and 3 Ba (1 at 3.34 and 2 at 3.69 Å)", "Ir2": "1 Ga at 2.57 Å, 5 Sn at 2.75 Å and 3 Ba (2 at 3.51 and 1 at 3.57 Å)", "Ga": "3 Ir (1 at 2.57 and 2 at 2.59 Å), 3 Sn (1 at 2.89 and 2 at 2.99 Å) and 5 Ba (2 at 3.52, 1 at 3.59 and 2 at 4.02 Å)", "Sn1": "3 Ir (2 at 2.75 and 1 at 2.76 Å), 3 Sn (1 at 3.00 and 2 at 3.15 Å) and 5 Ba (2 at 3.48, 1 at 3.81 and 2 at 3.95 Å)", "Sn2": "3 Ir (1 at 2.70 and 2 at 2.75 Å), 2 Ga at 2.99 Å, 1 Sn at 3.00 Å and 5 Ba (2 at 3.48, 1 at 3.78 and 2 at 3.81 Å)", "Sn3": "3 Ir (2 at 2.73 and 1 at 2.75 Å), 1 Ga at 2.89 Å, 2 Sn at 3.15 Å and 4 Ba (2 at 3.56 and 2 at 3.73 Å) [1 more Ba at 3.89 Å]"}, "lowest_mixture_of_other_formulas": [{"formula": "BaIr2Ga2", "space_group": "Fddd", "share_of_atoms": 0.312, "formation_energy_eV_per_atom": -0.648, "structure_is_from": "OQMD"}, {"formula": "BaIrSn3", "space_group": "I4mm", "share_of_atoms": 0.312, "formation_energy_eV_per_atom": -0.582, "structure_is_by_analogy": true}, {"formula": "BaIrSn2", "space_group": "Cmcm", "share_of_atoms": 0.25, "formation_energy_eV_per_atom": -0.611, "structure_is_by_analogy": true}, {"formula": "BaSn", "space_group": "Cmcm", "share_of_atoms": 0.125, "formation_energy_eV_per_atom": -0.846, "structure_is_from": "the Materials Project"}], "energy_above_that_mixture_meV_per_atom": 46}, "notes_on_the_results": {"notes": ["No lower state came from starting with parallel or opposed spins."]}, "run_times": {"relaxation_and_ground_state": ["The learned potential PET-MAD, first guess at the structure, which DFT may not use (8 atoms): 16 s on 4 vCPUs (AMD EPYC).", "r²SCAN single point, 6 runs (8 atoms): from 18 s (192 k-points, light settings) to 34 s (162 k-points, spin-polarised, light settings) on 4 vCPUs (AMD EPYC), summing to 2.6 min.", "r²SCAN single point, 5 runs: from 14 s (8 atoms, 432 k-points) to 25 s (16 atoms, 96 k-points, spin-polarised, light settings) on 16 vCPUs (AMD EPYC), summing to 92 s.", "r²SCAN relaxation (8 atoms, 200 k-points, 6 steps): 18 s on 16 vCPUs (AMD EPYC).", "r²SCAN single point with band energies (8 atoms, 240 k-points, bands at 315 k-points): 23 s on 16 vCPUs (AMD EPYC).", "r²SCAN single point with density of states (8 atoms, 96 k-points, 768-point k-mesh for the density of states): 11 s on 16 vCPUs (AMD EPYC).", "r²SCAN+SOC single point with density of states (8 atoms, 96 k-points, 768-point k-mesh for the density of states): 63 s on 16 vCPUs (AMD EPYC).", "Together these used 67 vCPU-minutes."]}}